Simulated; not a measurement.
{"formula": "SrCu2GaAl", "space_group": "P4/nmm", "property": "orbital make-up of the electronic states", "method": {"name": "r²SCAN, with Löwdin's projections of the states", "program": "our DFT code", "known_error": "In our tests on 61 crystals, our DFT code and VASP agreed within 0.05 eV on a centre and 1 point on a share nine times in ten, but another choice of orbitals often changes a share by 10 to 60% of itself, and typically moves a centre by 0.1 eV, or by 0.3 for an early metal's d and 0.7 for a metal's p."}, "notes": ["Our DFT code projects the states on free atoms' orbitals, made orthogonal by Löwdin's method, and our own script averages over energy, so counts and shares are approximate.", "A shell's centre is the mean energy of the middle 80% of its filled states, over all its element's atoms, and its marks are the means around their 10% and 90% points. Its count includes its share of the bonds, so a formally empty shell has one too.", "Energies are from the Fermi level, and states are counted down to −12 eV, or −17 for Ga 4s, Ga 4p and Al 3p. A shell may have gaps between its marks, so its centre is a mean and needn't be a level. Weight in a distant band can pull a mark far out, and the centre too.", "Densities of states are of both spins, and are converged to about 5%, except beside narrow peaks and in dips. Those at the Fermi level are averaged over about 0.1 eV, so beside a steep edge they take in its tail.", "The rest of the states lies in shells that aren't named, such as most elements' outer s, or in no orbital, as between the atoms. Most metals' empty p shells aren't projected on, so their neighbours' counts and shares take in part of that weight.", "The empty d shell of Sr is projected on for the shares, and not for the counts.", "The d shell of Sr is wide enough to take in part of the neighbours' states, so its weight at the Fermi level can be too high."], "structure": {"origin_choice": 2, "cell": {"a": 4.324, "c": 10.193}, "sites": [["Sr", "2c", 0.25, 0.25, 0.2515], ["Cu", "2a", 0.75, 0.25, 0], ["Cu", "2c", 0.25, 0.25, 0.6295], ["Ga", "2b", 0.75, 0.25, 0.5], ["Al", "2c", 0.25, 0.25, 0.8846]], "relaxed_in": "r²SCAN", "starting_structure": "a calculated one from the Open Quantum Materials Database"}, "values": {"filled_shells": {"Cu 3d": {"electrons_per_atom": 9.7, "centre_eV": -3.29, "lower_mark_eV": -3.9, "upper_mark_eV": -2.7}, "Ga 4s": {"electrons_per_atom": 1.4, "centre_eV": -6.02, "lower_mark_eV": -8.7, "upper_mark_eV": -1.7}, "Ga 4p": {"electrons_per_atom": 2.5, "centre_eV": -2.56, "lower_mark_eV": -6.7, "upper_mark_eV": -0.3}, "Al 3p": {"electrons_per_atom": 2.7, "centre_eV": -2.26, "lower_mark_eV": -5.0, "upper_mark_eV": -0.3}}, "states_at_the_fermi_level_per_eV_per_atom": 0.47, "mean_states_per_eV_per_atom_in_ranges_from_the_fermi_level": {"−1.5 to 0 eV": 0.46, "−0.3 to 0 eV": 0.51, "0 to 0.3 eV": 0.46, "0 to 1.5 eV": 0.38}, "shares_at_the_fermi_level_percent": {"Al 3p": 30, "Sr 4d": 25, "Ga 4p": 22, "Cu 3d": 9, "Ga 4s": 2, "the rest": 12}, "states_at_the_fermi_level_per_eV_per_atom_of_its_element": {"Sr 4d": 0.59, "Cu 3d": 0.11, "Ga 4s": 0.053, "Ga 4p": 0.51, "Al 3p": 0.7}}, "ground_state": {"method": "r²SCAN", "program": "our DFT code", "energy_above_hull_meV_per_atom": 118, "magnetic_order": "none"}, "notes_on_the_results": {"notes": ["Within 1.5 eV of the Fermi level the density of states, per eV and atom and averaged over about 0.1 eV, is highest (0.54) at −0.30 eV. Within 1.5 eV of the Fermi level it is lowest (0.30) at +1.45 eV."]}, "run_times": {"this_property": ["Our DFT code, r²SCAN single point with density of states, 2 runs (10 atoms, 256 k-points, 1,575-point k-mesh for the density of states): 10 to 13 s each on 16 vCPUs (AMD EPYC).", "Of these, the runs added for the analysis of the shells (methods run: r²SCAN) used 2.7 vCPU-minutes.", "Of these, the runs added for the analysis of the Fermi level (methods run: r²SCAN) used 3.5 vCPU-minutes.", "A calculation may also rest on runs that weren't added for it."]}}